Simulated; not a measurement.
{"formula": "LaCoGeSi", "space_group": "P2_1/m", "property": "Bader charges", "method": {"name": "r²SCAN, with Bader's analysis of the density", "program": "our DFT code", "known_error": "In our tests on over 100 crystals, our DFT code's and VASP's mean charges of an element differed by 0.01 e in the median, and by about 0.3 e at most, in perchlorates, where our DFT code's match a calculation with all the electrons."}, "notes": ["A Bader charge is not an oxidation state: in a salt it's usually smaller, and in an alloy it also counts how the atoms share the space.", "Our own script averages the atoms' charges, and gives any maximum of the density on a bond between two like atoms of a non-metal or metalloid to those atoms.", "Electrons between the atoms, as in an electride, count as an atom's unless the density has a maximum there.", "The remaining notes are on the crystal's structure and ground state.", "r²SCAN puts the magnetic metals Cr, Fe and Co too low in energy beside many of their compounds, so one that has been made can seem unstable, most of all where that element is among its competing phases.", "r²SCAN can give a metal moments that are too large, or that the real one lacks, and can choose the wrong order."], "structure": {"cell": {"a": 4.358, "b": 4.157, "c": 8.414, "beta": 103.87}, "sites": [["La", "2e", 0.117, 0.25, 0.2116], ["Co", "2e", 0.3718, 0.25, 0.6071], ["Ge", "2e", 0.4378, 0.25, 0.9009], ["Si", "2e", 0.8173, 0.25, 0.5021]], "relaxed_in": "r²SCAN", "starting_structure": "a guess, made by putting other elements into another crystal's structure, and relaxing or resizing it with learned potentials"}, "values": {"mean_charges_e": {"La": 1.46, "Co": -0.53, "Ge": -0.8, "Si": -0.13}, "mean_basin_volumes_Å3": {"La": 21.1, "Co": 14.4, "Ge": 23.0, "Si": 15.5}}, "ground_state": {"method": "r²SCAN", "program": "our DFT code", "energy_above_hull_meV_per_atom": 5, "magnetic_order": "ferromagnetic"}, "run_times": {"this_property": ["Our DFT code, r²SCAN single point with Bader charges (8 atoms, 672 k-points, spin-polarised): 75 s on 16 vCPUs (Intel Xeon)."]}}